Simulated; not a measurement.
{"formula": "C22H34MnN6O12", "space_group": "P-1", "property": "magnetic ground state among collinear orders", "method": {"name": "r²SCAN+rVV10", "program": "dft", "known_error": "On insulators without a U in our tests, it told rightly whether a magnet has a net moment or is an antiferromagnet in 124 of 135, missed measured ordered moments by 0.4 μB on average, and gave an order to 9 of 22 that really have none. Its competing phases and elements may have used any of our builds. Put on one zero, their energies agreed within 0.13 meV per atom in nine of ten, but about one magnetic run in fifty ended in another state."}, "notes": ["The moments are spins alone, and a site's is that within a sphere whose radius is about 0.4 of its atom's shortest bond.", "Without a U, the gap in r²SCAN+rVV10 of a compound with moments on an open d shell can be several times too narrow."], "caution": "Some of these results are doubtful; see the notes after them.", "structure": {"cell": {"a": 6.996, "b": 8.745, "c": 11.54, "alpha": 96.37, "beta": 99.88, "gamma": 109.28}, "sites": [["N", "2i", 0.0788, 0.2668, 0.0516], ["N", "2i", 0.1215, 0.5047, 0.1592], ["N", "2i", 0.4707, 0.7024, 0.4511], ["H", "2i", 0.0503, 0.3545, 0.7897], ["H", "2i", 0.0425, 0.5353, 0.6403], ["H", "2i", 0.1101, 0.7173, 0.8226], ["H", "2i", 0.0643, 0.6745, 0.4243], ["H", "2i", 0.1886, 0.1838, 0.3786], ["H", "2i", 0.2224, 0.7417, 0.2516], ["H", "2i", 0.2694, 0.5102, 0.5101], ["H", "2i", 0.3108, 0.3625, 0.9518], ["H", "2i", 0.3189, 0.4616, 0.3678], ["H", "2i", 0.2916, 0.0094, 0.271], ["H", "2i", 0.3625, 0.6614, 0.0886], ["H", "2i", 0.3709, 0.0577, 0.9583], ["H", "2i", 0.4256, 0.5859, 0.7611], ["H", "2i", 0.4255, 0.1544, 0.0901], ["H", "2i", 0.464, 0.7642, 0.7326], ["H", "2i", 0.4889, 1.0046, 0.7235], ["H", "2i", 0.4873, 0.7943, 0.5187], ["Mn", "1a", 0, 0, 0], ["C", "2i", 0.0157, 0.3406, 0.1358], ["C", "2i", 0.0764, 0.0261, 0.6242], ["C", "2i", 0.0904, 0.578, 0.3673], ["C", "2i", 0.1073, 0.1018, 0.4323], ["C", "2i", 0.0938, 0.6268, 0.2451], ["C", "2i", 0.1449, 0.0442, 0.7571], ["C", "2i", 0.1863, 0.1288, 0.5549], ["C", "2i", 0.2311, 0.3892, 0.0193], ["C", "2i", 0.2586, 0.5376, 0.0851], ["C", "2i", 0.2879, 0.5536, 0.426], ["C", "2i", 0.3756, 0.2771, 0.6081], ["O", "2i", -0.0019, 0.9713, 0.1861], ["O", "2i", 0.331, 0.0673, 0.8018], ["O", "2i", 0.3356, 0.0505, 0.0368], ["O", "2i", 0.3791, 0.3758, 0.6945], ["O", "2i", 0.4103, 0.6904, 0.7867], ["O", "2i", 0.432, 0.0469, 0.3203]], "relaxed_in": "r²SCAN+rVV10", "starting_structure": "a measured one from the Crystallography Open Database"}, "values": {"magnetic_order": "ferromagnetic", "kind_of_order_is_decided_in_this_method": false, "net_moment_μB_per_formula_unit": 5.0, "magnetisation_T": 0.09, "site_moments_μB": {"Mn": 4.24}, "list_of_orders": [{"order": "spins opposed in all of the Mn–Mn pairs at 7.00 Å, none at 8.74 Å and all at 11.54 Å", "energy_meV_per_magnetic_atom": -1.0}, {"order": "spins opposed in all of the Mn–Mn pairs at 7.00 Å, all at 8.74 Å and all at 11.54 Å", "energy_meV_per_magnetic_atom": -1.0}, {"order": "spins opposed in none of the Mn–Mn pairs at 7.00 Å, none at 8.74 Å and all at 11.54 Å", "energy_meV_per_magnetic_atom": -0.8}, {"order": "spins opposed in none of the Mn–Mn pairs at 7.00 Å, all at 8.74 Å and all at 11.54 Å", "energy_meV_per_magnetic_atom": -0.3}, {"order": "parallel spins", "energy_meV_per_magnetic_atom": 0}]}, "ground_state": {"method": "r²SCAN+rVV10", "program": "dft", "energy_above_hull_meV_per_atom": 138}, "notes_on_the_results": {"notes": ["By their coarse meshes of k-points, the list's energies can be several meV off.", "Its volume ends 7% smaller than in the measured structure from which it began. The calculation leaves out thermal and zero-point expansion.", "The magnetic order is undecided, since the lowest states are too close to rank with confidence. One of them has opposed spins and no net moment, and the values are for another.", "No state is clearly lower than this one, of those found from eight collinear starts. The list's distances and energies, per Mn, are from rougher runs with fewer k-points, on the structure relaxed from parallel spins. With the full k-points, and relaxed only where that promised a gain, the best other state lies 0.5 meV per Mn lower. That is so slight that parallel spins are shown by convention. The gap depends on the order: in r²SCAN+rVV10 and on the same k-points, another state, with opposed spins and no net moment, has a gap that is 0.06 eV wider. The list leaves out further states, from −0.2 up.", "Holding a net 1 μB per Mn in place of 5 costs 1.9 eV with no atom moved, so that wasn't relaxed. Holding a net 3 μB per Mn in place of 5 costs 1.5 eV with no atom moved, so that wasn't relaxed."]}}